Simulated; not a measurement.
{"title": "On bare monoclinic ZrO₂(-111), PCl₃ hands one Cl to one Zr atom, while the rest of it bonds to an O atom", "sort": "barrier of a ligand's transfer to an oxide", "process": "A model of a step in thermal atomic layer etching. Materials and reagents are varied systematically, so this pair needn't be a known or workable etch.", "equation": "O* + PCl₃ → O–PCl₂* + Cl*", "notation": "A star marks what is bound to the surface. Each gas is the one written molecule, though some would condense or form dimers, as those of Al and Ga do strongly.", "surface": "bare monoclinic ZrO₂(-111). The reacting atom is one of the top Zr atoms, chosen for its low coordination. It starts with 6 O as neighbours. Only paths that hand the ligand to that atom were searched.", "series": [{"series": "On oxides, PCl₃ hands one Cl to a metal atom, while the rest of it bonds to an O atom", "what_changes": "the surface", "here": "bare monoclinic ZrO₂(-111)"}, {"series": "On bare monoclinic ZrO₂(-111), a reagent hands one Cl to one Zr atom, while the rest of it bonds to an O atom", "what_changes": "the reagent", "here": "PCl₃"}], "method": {"slab": "The slab was cut from the bulk crystal, with 3 trilayers, of which the lowest is held. Its back is bare and relaxed. For this record DFT relaxed all but the 36 held atoms of the slab's 108 (Zr₃₆O₇₂), in a periodic cell of 11.97 by 12.18 Å at 114° (1.33 nm²) that is 25 Å high.", "dft": "Plane-wave PAW DFT, with a cutoff of 540 eV (around which the plane waves fade out), the Γ point alone, Gaussian smearing of 0.02 eV and a dipole correction. Each gas is one molecule in a box, at the same cutoff. Structures were converged on r²SCAN+rVV10's own forces, to 0.03 eV/Å unless a doubt says otherwise, by our optimiser, in which a learned potential only chooses the next point. Each energy is then a single point with a search for lower electronic states, magnetic ones included. The values in HSE06-D3(BJ), rev-vdW-DF2, RPBE and ωB97M-V are such single points on r²SCAN+rVV10's structures, and not those methods' own minima or saddles. RPBE has no dispersion term, so can put a state that dispersion binds, as it does a large adsorbed molecule, far too high.", "search": "Paths were searched with the potential PET-MAD (PET-MAD-S 1.6, learned from r²SCAN without spin), with D3(BJ) added. From 24 choices of reacting atoms it relaxed 194 poses with the bonds half made, tried to climb from 33 of them to saddles, and drove the bonds from 52 other starts, and found 11 paths, repeats included. The choices were of these sorts: P goes to a bridging O of the same Zr atom; P goes to a bridging O that isn't bonded to that Zr atom. 3 of the lowest paths were then tried in the DFT run that gave the path that was first chosen. Those counts are of one of this case's two tries. Each saddle has a negative curvature in DFT, and was followed down on both sides. A lower path, or another reaction altogether, may exist. The chosen path began with the reagent's centre already on the anion, so DFT also sought the way there, by drawing that bond apart.", "zero_point_terms": "They are harmonic, from the vibrations of 12 atoms at and around the reacting bonds, with all the others held.", "warnings": "The optimiser's points go through the program's interface for dynamics, which can warn of a trajectory's energy whenever the search jumps to an unrelated structure. A real change of electronic state at a given structure shows against its single point, and is then listed as a doubt."}, "known_errors": ["This sort of step hasn't been checked against measurements on surfaces.", "A search with twice the effort and another seed led DFT to a highest saddle or a product over 0.1 eV lower in 8 of 28 repeated cases (by up to 1.19 eV), and to another sort of outcome in 3. On bare oxides alone, it found a lower one in 4 of 7. A finer k-mesh changed 14 cases' energies by 0.003 eV on average (0.4% of their mean size), and by at most 0.01.", "Molecules and crystals passed our check of the changes between like cases, against measured or tabulated enthalpies, which include the vibrations that these energies lack. r²SCAN+rVV10's mean errors, with their shares of the enthalpies' mean size, were 0.17 eV (5%) for 19 sublimations of halides, 0.10 eV (9%) for 13 gaseous dimers and adducts, 0.31 eV (33%) for 9 gas reactions that each exchange two to four F for Cl (half of it from InF₃ alone) and 0.33 eV (35%) for 4 reactions that form gaseous acetylacetonates. In the first two groups its values mostly lie above the enthalpies. On r²SCAN+rVV10's structures the four shares were 4, 8, 50 and 52% in HSE06-D3(BJ); 11, 10, 39 and 46% in rev-vdW-DF2; 43, 42, 41 and 53% in RPBE; 4, 5, 35 and 24% in ωB97M-V.", "Energies are electronic ones, extrapolated to no smearing, with no zero-point, thermal or entropy terms and no spin–orbit coupling. They hold for this slab and coverage, and the slab's size wasn't varied for this case.", "Products in which the halogen has also taken the site of one of the surface's O weren't sought, so the series leave out the few that turned up. "], "doubts": ["Some of these results are doubtful; see the notes after them."], "reacting_bonds": {"site_and_mechanism": "P goes to a bridging O of the same Zr atom", "bonds_to_form": ["Cl110–Zr99", "P109–O106"], "bonds_to_break": ["P109–Cl110"], "bonds_free_to_break_or_stay": ["O106–Zr99"]}, "outcome": "One saddle was found on the path. ", "values": [{"quantity": "barrier, for a later part of the step", "definition": "The energy of the saddle less that of the path's start.", "eV": {"r²SCAN+rVV10": 0.05, "HSE06-D3(BJ)": 0.09, "rev-vdW-DF2": 0.05, "RPBE": 0.07, "ωB97M-V": 0.05}, "agreement": "The slab's 4 methods with dispersion span 0.04 eV.", "zero_point_term_to_add_eV": {"r²SCAN+rVV10": -0.01}}, {"quantity": "saddle's energy from the gas, for a later part of the step", "definition": "The energy of the saddle less that of the reactants apart. It's negative where the saddle lies below the gas's level.", "eV": {"r²SCAN+rVV10": -1.0, "HSE06-D3(BJ)": -1.15, "rev-vdW-DF2": -0.81, "RPBE": 0.42, "ωB97M-V": -1.0}, "agreement": "The slab's 4 methods with dispersion agree on the sign, and span 0.34 eV, or 34% of r²SCAN+rVV10's value. RPBE, without dispersion, has the opposite sign to r²SCAN+rVV10.", "zero_point_term_to_add_eV": {"r²SCAN+rVV10": 0.01}}, {"quantity": "reverse barrier, for a part of the step", "definition": "The energy of the saddle less that of the path's end.", "eV": {"r²SCAN+rVV10": 1.9, "HSE06-D3(BJ)": 1.93, "rev-vdW-DF2": 1.67, "RPBE": 1.54, "ωB97M-V": 2.08}, "agreement": "The slab's 4 methods with dispersion span 0.41 eV, or 22% of r²SCAN+rVV10's value.", "zero_point_term_to_add_eV": {"r²SCAN+rVV10": -0.02}}, {"quantity": "largest rise, for a later part of the step", "definition": "Each method's own largest rise from one state to a later one, between the reactants and the products, among the states that it calculated. In r²SCAN+rVV10 it's from the path's start to the saddle.", "eV": {"r²SCAN+rVV10": 0.05, "HSE06-D3(BJ)": 0.09, "rev-vdW-DF2": 0.05, "RPBE": 0.42, "ωB97M-V": 0.05}, "agreement": "The slab's 4 methods with dispersion span 0.04 eV.", "zero_point_term_to_add_eV": {"r²SCAN+rVV10": -0.01}}, {"quantity": "adsorption energy", "definition": "The energy of the path's start less that of the reactants apart. It's negative where the gas binds. That state is a chemically bound adduct, with P109–O106 formed. Only places near the reacting sites were searched.", "eV": {"r²SCAN+rVV10": -1.05, "HSE06-D3(BJ)": -1.24, "rev-vdW-DF2": -0.86, "RPBE": 0.35, "ωB97M-V": -1.06}, "agreement": "The slab's 4 methods with dispersion agree on the sign, and span 0.38 eV, or 36% of r²SCAN+rVV10's value. RPBE, without dispersion, has the opposite sign to r²SCAN+rVV10.", "zero_point_term_to_add_eV": {"r²SCAN+rVV10": 0.02}}, {"quantity": "reaction energy", "definition": "The energy of the path's end less that of the reactants apart. It's negative where the step releases energy. The product is the minimum in which this path ends, and may not be the lowest.", "eV": {"r²SCAN+rVV10": -2.9, "HSE06-D3(BJ)": -3.08, "rev-vdW-DF2": -2.48, "RPBE": -1.12, "ωB97M-V": -3.08}, "agreement": "The slab's 4 methods with dispersion agree on the sign, and span 0.60 eV, or 21% of r²SCAN+rVV10's value. RPBE, without dispersion, has the same sign as r²SCAN+rVV10.", "zero_point_term_to_add_eV": {"r²SCAN+rVV10": 0.04}}, {"quantity": "reaction energy to the lowest product found", "definition": "The same equation's energy, to the lowest product of a separate search over sites and conformers, which a learned potential proposed and DFT relaxed. No path to that product was calculated. This case's series take this value. Its route or site: P goes to a bridging O of the same Zr atom. In it Zr99 is bonded to O75, O78, O96, O102, O105, O106 and Cl112; O106 is bonded to P109, Zr82 and Zr99; P109 is bonded to O106, Cl112 and Cl110; Cl111 is bonded to Zr89 and Zr84. In that product the ligand is mainly on another metal atom than the reacting one. r²SCAN+rVV10 chose that product, and in RPBE the path's own is lower.", "eV": {"r²SCAN+rVV10": -3.02, "HSE06-D3(BJ)": -3.17, "rev-vdW-DF2": -2.58, "RPBE": -1.06, "ωB97M-V": -3.21}, "agreement": "The slab's 4 methods with dispersion agree on the sign, and span 0.63 eV, or 21% of r²SCAN+rVV10's value. RPBE, without dispersion, has the same sign as r²SCAN+rVV10."}], "rate_constants": {"about": "log₁₀ of rates in s⁻¹ over one saddle at one site, by harmonic transition-state theory. Each takes its method's energies, and r²SCAN+rVV10's quantum vibrations of the atoms that the zero-point terms cover, with those under 50 cm⁻¹ raised to that. The spread is that of the methods with dispersion. It isn't the whole error, since tunnelling, other paths, anharmonic motion and the other atoms' entropy are left out. None is given where a barrier is too low for the theory, or from a molecule that the method binds by under 3kT. They haven't been checked against measurements, and aren't rates of growth or etching.", "tables": [{"of": "From the path's start over the saddle. The molecule can desorb instead, so this doesn't rank gases by how readily they react. That saddle is only a later part's, and an earlier one may lie higher.", "rates": [{"celsius": 150, "log10_per_second": {"r²SCAN+rVV10": 12.0, "HSE06-D3(BJ)": 11.6, "rev-vdW-DF2": 12.0, "RPBE": null, "ωB97M-V": 12.0}, "spread_in_decades": 0.4}, {"celsius": 250, "log10_per_second": {"r²SCAN+rVV10": 12.1, "HSE06-D3(BJ)": 11.8, "rev-vdW-DF2": null, "RPBE": null, "ωB97M-V": 12.1}}, {"celsius": 350, "log10_per_second": {"r²SCAN+rVV10": 12.2, "HSE06-D3(BJ)": 11.9, "rev-vdW-DF2": null, "RPBE": null, "ωB97M-V": 12.2}}]}, {"of": "Backwards from the path's end over the saddle. That saddle is only a later part's, and an earlier one may lie higher.", "rates": [{"celsius": 150, "log10_per_second": {"r²SCAN+rVV10": -9.9, "HSE06-D3(BJ)": -10.2, "rev-vdW-DF2": -7.1, "RPBE": -5.6, "ωB97M-V": -12.0}, "spread_in_decades": 4.9}, {"celsius": 250, "log10_per_second": {"r²SCAN+rVV10": -5.6, "HSE06-D3(BJ)": -5.8, "rev-vdW-DF2": -3.3, "RPBE": -2.1, "ωB97M-V": -7.3}, "spread_in_decades": 4.0}, {"celsius": 350, "log10_per_second": {"r²SCAN+rVV10": -2.7, "HSE06-D3(BJ)": -2.9, "rev-vdW-DF2": -0.8, "RPBE": 0.2, "ωB97M-V": -4.1}, "spread_in_decades": 3.3}]}]}, "notes": ["The ligand lands beside the reacting atom, on Zr88, Zr98 and Zr83, and not Zr99."], "states": {"about": "All of these are r²SCAN+rVV10's, unless a key names another method. An atom's number is its place in the cell, and a bonded neighbour is any atom within about 1.3 times the sum of the covalent radii, which at a saddle can be a mere contact. Energies count from the surface before the step, with any arriving gas far away. An imaginary wavenumber is from DFT's curvature along a direction that the optimiser's model gave, so its size is a lower limit. A slab's gap and edges are those of the whole thin slab at its k-points, surface states and underside included, so they aren't the material's own. Where a molecule has no bound empty level, its LUMO is a state of its box. The dipole is the whole cell's, and is positive where its positive end is on top.", "in_order": [{"state": "the surface before the step", "is": "a minimum", "lengths_Å": {"O106–Zr99": 1.98}, "bonded_neighbours_Å": {"Zr99": "O106 1.98, O75 2.00, O96 2.13, O78 2.26, O105 2.27, O102 2.28", "O106": "Zr82 1.98, Zr99 1.98"}, "bader_charges_e": {"Zr99": 2.65, "O106": -1.21}, "gap_eV": {"r²SCAN+rVV10": 4.17, "HSE06-D3(BJ)": 5.26}, "band_edges_from_the_vacuum_eV": {"r²SCAN+rVV10": {"highest_filled": -6.88, "lowest_empty": -2.71}, "HSE06-D3(BJ)": {"highest_filled": -7.57, "lowest_empty": -2.31}}, "dipole_e_Å": 0.0}, {"state": "the arriving gas", "is": "a molecule of PCl₃", "lengths_Å": {"P109–Cl110": 2.06}, "bonded_neighbours_Å": {"P109": "Cl111 2.06, Cl110 2.06, Cl112 2.06", "Cl110": "P109 2.06"}, "bader_charges_e": {"P109": 1.64, "Cl110": -0.55}, "homo_lumo_gap_eV": {"r²SCAN+rVV10": 5.21, "HSE06-D3(BJ)": 6.04}}, {"state": "the path's start", "is": "a minimum", "energy_eV": -1.05, "lengths_Å": {"Cl110–Zr99": 4.06, "P109–O106": 1.7, "P109–Cl110": 2.27, "O106–Zr99": 2.19}, "bonded_neighbours_Å": {"Zr99": "O96 2.06, O75 2.07, O78 2.15, O106 2.19, O105 2.21, O102 2.29, Cl111 2.68", "O106": "P109 1.70, Zr82 2.15, Zr99 2.19", "P109": "O106 1.70, Cl111 2.22, Cl110 2.27, Cl112 2.31", "Cl110": "P109 2.27, Zr88 2.74"}, "bader_charges_e": {"Zr99": 2.67, "O106": -1.44, "P109": 1.63, "Cl110": -0.54, "sum over the atoms from the gas": 0.01}, "gap_eV": {"r²SCAN+rVV10": 2.58, "HSE06-D3(BJ)": 3.46}, "dipole_e_Å": -1.0, "other_bonds_since_the_reactants": "Zr88–Cl110 and Zr99–Cl111 formed"}, {"state": "the saddle", "is": "a saddle", "energy_eV": -1.0, "lengths_Å": {"Cl110–Zr99": 4.09, "P109–O106": 1.63, "P109–Cl110": 2.6, "O106–Zr99": 2.23}, "angles_deg": {"P109–Cl110–Zr99": 55, "O106–Zr99–Cl110": 44, "Cl110–P109–O106": 84, "Zr99–O106–P109": 120}, "imaginary_wavenumber_per_cm": 160, "bonded_neighbours_Å": {"Zr99": "O96 2.04, O75 2.06, O78 2.12, O105 2.20, O106 2.23, O102 2.29, Cl111 2.71", "O106": "P109 1.63, Zr82 2.21, Zr99 2.23", "P109": "O106 1.63, Cl111 2.20, Cl112 2.27, Cl110 2.60", "Cl110": "Zr88 2.59, P109 2.60"}, "bader_charges_e": {"Zr99": 2.67, "O106": -1.47, "P109": 1.65, "Cl110": -0.6, "sum over the atoms from the gas": 0.02}, "gap_eV": {"r²SCAN+rVV10": 2.41, "HSE06-D3(BJ)": 3.29}, "dipole_e_Å": -0.85, "other_bonds_since_the_reactants": "Zr88–Cl110 and Zr99–Cl111 formed"}, {"state": "the path's end", "is": "a minimum", "energy_eV": -2.9, "lengths_Å": {"Cl110–Zr99": 5.55, "P109–O106": 1.56, "P109–Cl110": 5.12, "O106–Zr99": 2.31}, "bonded_neighbours_Å": {"Zr99": "O75 2.03, O78 2.10, O96 2.13, O105 2.16, O102 2.23, O106 2.31, Cl111 2.85", "O106": "P109 1.56, Zr82 2.23, Zr99 2.31", "P109": "O106 1.56, Cl112 2.07, Cl111 2.18", "Cl110": "Zr88 2.60, Zr98 2.98, Zr83 3.11"}, "bader_charges_e": {"Zr99": 2.67, "O106": -1.52, "P109": 1.86, "Cl110": -0.71, "sum over the atoms from the gas": 0.06}, "gap_eV": {"r²SCAN+rVV10": 4.02, "HSE06-D3(BJ)": 5.04}, "dipole_e_Å": -0.16, "other_bonds_since_the_reactants": "Zr83–Cl110, Zr88–Cl110, Zr98–Cl110 and Zr99–Cl111 formed"}]}, "structures": {"about": "Positions in Å of the reacting groups and the atoms that hold them, with the vacuum along +z. The minima and saddles are r²SCAN+rVV10's. The slab is periodic in its plane, so two bonded atoms may be printed a cell apart.", "the path's start": "O75 -0.28 2.63 12.38; O78 -3.04 3.62 12.67; Zr82 1.52 1.75 13.25; Zr83 2.10 9.21 13.39; Zr88 2.02 5.72 13.47; O96 0.01 5.16 13.63; Zr98 5.13 7.25 13.89; Zr99 -1.29 3.59 13.91; O102 -2.41 1.62 14.25; O105 -2.37 5.48 14.31; O106 0.49 2.74 14.86; P109 0.77 2.98 16.52; Cl110 1.87 4.91 16.08; Cl111 -1.32 3.72 16.58; Cl112 0.86 3.66 18.72", "the saddle": "O75 -0.28 2.62 12.40; O78 -3.04 3.63 12.66; Zr82 1.53 1.75 13.25; Zr83 2.11 9.21 13.38; Zr88 2.03 5.72 13.50; O96 0.00 5.15 13.60; Zr98 5.13 7.25 13.88; Zr99 -1.31 3.60 13.89; O102 -2.40 1.62 14.24; O105 -2.37 5.48 14.32; O106 0.49 2.76 14.91; P109 0.63 2.85 16.53; Cl110 1.85 5.10 16.01; Cl111 -1.43 3.61 16.60; Cl112 0.87 3.74 18.61", "the path's end": "O75 -0.24 2.75 12.40; O78 -3.01 3.65 12.64; Zr82 1.58 1.76 13.21; Zr83 2.13 9.21 13.40; Zr88 2.07 5.79 13.49; O96 0.11 5.23 13.91; Zr98 5.08 7.28 13.97; Zr99 -1.31 3.64 13.88; O102 -2.36 1.71 14.27; O105 -2.36 5.48 14.29; O106 0.48 2.64 14.93; P109 0.48 2.56 16.49; Cl110 2.62 7.13 15.65; Cl111 -1.32 3.75 16.73; Cl112 1.90 3.98 17.00"}, "notes_on_the_results": {"doubts": ["The highest saddle lies 0.8 eV above the top of the potential's best path. Either the potential is that far off here, or DFT has lost a lower route.", "The bond P109–O106 is already made at the path's start, so the reagent is chemically bound there. No saddle was located for that bond's forming."]}, "run_times": ["search for a molecule's low forms with the learned potential OrbMol-v2 (4 atoms): 13 s on 8 vCPUs (Intel Xeon).", "search for the step's paths with the learned potential PET-MAD and D3(BJ) (112 atoms): 8,250 s on 16 vCPUs (Intel Xeon).", "r²SCAN+rVV10 relaxation, with the learned potential PET-MAD choosing the steps, 10 runs (108 to 112 atoms): 33 to 89 s each on 16 vCPUs (AMD EPYC, AMD EPYC 9755, Intel Xeon, Intel Xeon 6975P-C).", "r²SCAN+rVV10 single point, with a search for lower electronic states, 21 runs (108 to 112 atoms): 59 to 315 s each on 16 vCPUs (AMD EPYC, AMD EPYC 9755, AMD EPYC 9845, Intel Xeon, Intel Xeon 6975P-C, Intel Xeon Platinum 8488C).", "r²SCAN+rVV10 relaxation of a molecule in the DFT code, with the learned potential PET-MAD choosing the steps (4 atoms): 23 s on 8 vCPUs (AMD EPYC).", "r²SCAN+rVV10 single point of a molecule in the DFT code, with a search for lower electronic states (4 atoms): 28 s on 8 vCPUs (AMD EPYC).", "r²SCAN+rVV10 search for saddles and their ends in the DFT code, with the learned potential PET-MAD choosing the steps, 6 runs (112 atoms): 505 to 3,609 s each on 16 vCPUs (AMD EPYC, AMD EPYC 9755, Intel Xeon).", "search for the lowest product with the learned potential PET-MAD and D3(BJ) (112 atoms): 515 s on 16 vCPUs (AMD EPYC).", "rev-vdW-DF2 single point, with a search for lower electronic states, 2 runs (108 to 112 atoms): 33 to 51 s each on 16 vCPUs (AMD EPYC, Intel Xeon).", "RPBE single point, with a search for lower electronic states, 2 runs (108 to 112 atoms): 26 to 44 s each on 16 vCPUs (AMD EPYC, Intel Xeon 6975P-C).", "HSE06-D3(BJ) single point, with a search for lower electronic states (112 atoms): 17 s on one H100.", "ωB97M-V single point, with a search for lower electronic states (112 atoms): 39 s on one H100.", "rev-vdW-DF2 single point of a molecule in the DFT code, with a search for lower electronic states (4 atoms): 19 s on 8 vCPUs (Intel Xeon).", "RPBE single point of a molecule in the DFT code, with a search for lower electronic states (4 atoms): 11 s on 8 vCPUs (Intel Xeon).", "HSE06-D3(BJ) single point of a molecule in the DFT code, with a search for lower electronic states (4 atoms): 16 s on 8 vCPUs (AMD EPYC).", "ωB97M-V single point of a molecule in the DFT code, with a search for lower electronic states (4 atoms): 55 s on 8 vCPUs (Intel Xeon).", "HSE06-D3(BJ) single point, with a search for lower electronic states (108 atoms): 19 s on one H200.", "ωB97M-V single point, with a search for lower electronic states (108 atoms): 31 s on one H200.", "rev-vdW-DF2 single points on 5 structures in the DFT code, with a search for lower electronic states (112 atoms): 623 s on 16 vCPUs (Intel Xeon).", "RPBE single points on 5 structures in the DFT code, with a search for lower electronic states (112 atoms): 189 s on 16 vCPUs (Intel Xeon 6975P-C).", "HSE06-D3(BJ) single points on 5 structures in the DFT code, with a search for lower electronic states (112 atoms): 127 s on one H100.", "ωB97M-V single points on 5 structures in the DFT code, with a search for lower electronic states (112 atoms): 189 s on one H100.", "r²SCAN+rVV10 force constants by finite differences in the DFT code, 13 runs (108 to 112 atoms): 280 to 1,687 s each on 16 vCPUs (AMD EPYC, AMD EPYC 9755, Intel Xeon, Intel Xeon 6975P-C, Intel Xeon Platinum 8488C).", "r²SCAN+rVV10 force constants by finite differences in the DFT code (4 atoms): 55 s on 8 vCPUs (AMD EPYC).", "rev-vdW-DF2 single points on 3 structures in the DFT code, with a search for lower electronic states, 2 runs (112 atoms): 228 to 324 s each on 16 vCPUs (AMD EPYC 9755, Intel Xeon).", "RPBE single points on 3 structures in the DFT code, with a search for lower electronic states, 2 runs (112 atoms): 97 to 188 s each on 16 vCPUs (AMD EPYC, AMD EPYC 9755).", "HSE06-D3(BJ) single points on 3 structures in the DFT code, with a search for lower electronic states, 2 runs (112 atoms): 48 to 53 s each on one H100.", "ωB97M-V single points on 3 structures in the DFT code, with a search for lower electronic states, 2 runs (112 atoms): 109 to 159 s each on one H100.", "r²SCAN+rVV10 search for a saddle and its ends in the DFT code, with the learned potential PET-MAD choosing the steps (112 atoms): 480 s on 16 vCPUs (Intel Xeon 6975P-C)."]}